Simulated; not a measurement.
{"property": "migration barrier, by several methods", "host": "Al2O3", "host_structure": "corundum", "defect": "interstitial Ag", "charge": 2, "unpaired_electrons": 1, "definition": "The highest point of the lowest path that was found on which the guest can travel without end in at least one direction, counted from the defect's lowest form (a form is a relaxed local minimum), at a fixed charge and spin. As for diffusion in equilibrium, the path needn't pass through that form, though a guest that starts there has to get out of it first. The guest may take a host atom's site while that atom stays beside it (within 3.3 Å for the lowest form, unless the path has a lower one, and about 4.7 Å on the way, or 0.3 Å more in the larger cell). It leaves out the energy to form the defect, and any trapping at others. That path is r²SCAN's, for travel in all three dimensions. A rough first look in r²SCAN tried the charges +2, +1 and 0. This one was taken as the lowest of those over part of the gap. It needn't be the stable one at a given Fermi level.", "in_every_method": "The structures are r²SCAN's, in fixed supercells on the host's r²SCAN lattice, and the other methods' values are at those. A method shares the doubts of those that it builds on. There is no zero-point, thermal or spin–orbit term, and the two functionals have no added dispersion term. The number of unpaired electrons is held. A charged cell has a uniform background, and no correction, which would nearly cancel in a barrier.", "check_against_measurements": "The only measured barriers of interstitials in oxides were of H, Li and He in TiO₂, SnO₂ and In₂O₃. The methods agreed far better with each other than with those. The search can miss a lower form or path, which no later method would mend, and a measured barrier can include trapping or be along a harder direction.", "methods": [{"method": "r²SCAN", "program": "dft", "how": "Plane-wave PAW DFT, on the host's r²SCAN lattice, with the supercell fixed and all atoms free. Forms were relaxed from many starts and joined by climbing-image elastic bands, in r²SCAN at 420 eV, in 80 sites with one mean-value k-point. The search then went on from its low forms and hops in 270 sites with the Γ point. In all it took 175 relaxations and 160 bands in r²SCAN. r²SCAN's barrier is from single points on the deciding structures, at 520 eV with one mean-value k-point. Those runs were made earlier, and aren't among the times below.", "known_error": "It missed 5 measured barriers in oxides by 0.42 eV on average (at worst 1.16 too low).", "barrier_eV": 2.06}, {"method": "HSE06", "program": "dft", "how": "r²SCAN's value, plus the change from r²SCAN to HSE06 in self-consistent single points, in 80 sites at 520 eV with one mean-value k-point.", "known_error": "It missed 5 measured barriers in oxides by 0.44 eV on average (at worst 1.17 too low).", "barrier_eV": 1.99}, {"method": "RPA+ on r²SCAN's orbitals", "program": "dft", "how": "r²SCAN's value, plus the change from r²SCAN to exact exchange with random-phase correlation and a local short-range correction, evaluated once on r²SCAN's orbitals. That is for the whole cell of 80 sites at 500 eV, without the cores' correlation, at the one k-point (½, ½, 0).", "known_error": "It missed 5 measured barriers in oxides by 0.47 eV on average (at worst 1.16 too low). Another k-point moved its change by up to 0.24 eV in a test with a small gap, and by 0.03 or less in four others.", "barrier_eV": 2.13, "each_run_with_its_scf": ["8.7 minutes on 32 vCPUs, with 18 GiB", "7.7 minutes on 32 vCPUs, with 19 GiB"]}, {"method": "RPA+ on HSE06's orbitals", "program": "dft", "how": "HSE06's value, plus the change from HSE06 to exact exchange with random-phase correlation and a local short-range correction, evaluated once on HSE06's orbitals. That is for the whole cell of 80 sites at 500 eV, without the cores' correlation, at the one k-point (½, ½, 0).", "known_error": "It missed 5 measured barriers in oxides by 0.47 eV on average (at worst 1.16 too low). Other k-points moved its change by up to 0.05 eV in five hops in Si and Ge.", "barrier_eV": 2.11, "each_run_with_its_scf": ["11.5 minutes on 32 vCPUs, with 26 GiB", "13.1 minutes on 32 vCPUs, with 26 GiB"]}, {"method": "CCSD(T) embedded in RPA+", "program": "dft", "how": "The value in RPA+ on HSE06's orbitals, plus the change when coupled cluster with singles, doubles and perturbative triples replaces it for a region around the defect, in the same cell and at the same k-point. It keeps about 8 to 11 virtual natural orbitals for each occupied one, with an MP2 correction for more. The rest of the crystal stays in RPA+.", "known_error": "It missed 5 measured barriers in oxides by 0.46 eV on average (at worst 1.13 too low). A larger region or more virtual orbitals moved it by up to 0.03 eV in five simple closed-shell hops.", "why_null": "It wasn't run, since a region of whole shells, with all the nearest neighbours of the atoms that change, would have over about 33 occupied orbitals, the limit that was set for these machines' memory.", "barrier_eV": null}], "structures": {"about": "r²SCAN's places in the smaller cell, in Å, of the atoms near the change, at the minimum and then at the saddle, where like atoms are paired by nearness. The saddle needn't lie beside the minimum, so the arrows needn't show a single hop, and an atom's periodic image may be nearer to the guest than the place that is shown.", "unit_cell_ang": [[4.759, 0.0, 0.0], [-2.379, 4.121, 0.0], [0.0, 0.0, 12.995]], "supercell_ang": [[4.759, 8.242, 0.0], [-4.759, 8.242, 0.0], [0.0, -5.495, 8.663]], "atoms": ["Ag 0.00 0.00 0.00 → 0.13 -0.14 -0.56", "Al -2.47 1.40 1.85 → -0.08 0.08 1.71", "Al -2.46 1.39 -0.48 → -2.53 1.46 1.40", "Al 2.32 -1.35 -0.71 → 2.52 -1.39 -1.79", "O 0.74 -1.30 -1.66 → 0.85 -1.42 -2.03", "O 3.04 -2.88 -1.55 → 3.12 -2.97 -1.52", "O 3.28 0.03 -1.56 → 3.24 0.15 -1.55", "O -3.94 1.43 2.88 → -3.89 1.38 2.74", "O -3.30 2.71 0.59 → -3.39 2.82 0.61", "O -1.74 0.09 2.85 → -1.61 0.10 2.81", "O -1.08 1.64 0.68 → -0.83 1.54 0.80", "O -1.70 2.66 2.91 → -1.75 2.67 2.80", "O 1.95 -0.13 0.66 → 1.55 0.02 0.89", "O -3.17 0.05 0.59 → -3.13 -0.09 0.62", "O -1.76 0.11 -1.63 → -1.59 -0.09 -1.74", "O -3.99 1.35 -1.54 → -4.07 1.27 -1.55", "O -1.74 2.74 -1.54 → -1.71 2.81 -1.51", "O 0.82 1.36 2.73 → 0.67 1.34 2.91", "O 0.66 -1.47 2.76 → 0.60 -1.32 2.81", "O -1.14 -1.52 0.67 → -0.99 -1.37 0.79", "O 1.57 -2.60 0.61 → 1.52 -2.62 0.69", "O 3.85 -1.44 0.60 → 3.83 -1.34 0.65", "O 0.65 1.37 -1.62 → 0.68 1.45 -1.76", "O 3.96 -1.50 -3.68 → 3.78 -1.46 -3.49", "Al -2.47 1.37 -2.79 → -2.43 1.38 -2.40", "Al -0.06 0.00 3.63 → -0.12 0.01 4.03", "Al -2.46 1.41 4.31 → -2.50 1.41 4.01", "Al -0.05 0.02 -2.81 → -0.09 -0.02 -3.07", "Al 2.36 -1.35 1.97 → 2.39 -1.38 1.79", "O 1.59 0.16 -3.67 → 1.60 0.16 -3.78", "Al 4.61 -0.03 -0.19 → 4.68 -0.01 -0.18", "Al -4.85 2.76 1.95 → -4.83 2.79 1.94", "Al 2.31 -4.02 -0.21 → 2.29 -4.01 -0.17", "Al 4.70 -2.73 -2.39 → 4.81 -2.81 -2.17", "O 1.38 -2.75 -3.71 → 1.47 -2.84 -3.85", "Al -0.09 2.77 1.95 → -0.11 2.85 1.98", "Al -2.45 -1.41 1.99 → -2.49 -1.41 1.97", "Al -4.89 2.81 -0.72 → -4.79 2.76 -0.73", "Al -2.46 -1.43 -0.73 → -2.44 -1.35 -0.70", "Al -0.01 2.82 -0.74 → -0.07 2.73 -0.68", "Al 4.68 -0.01 -2.89 → 4.74 0.10 -2.86", "Al 2.34 1.39 1.46 → 2.43 1.46 1.45", "O 5.42 -1.22 -1.55 → 5.39 -1.24 -1.51", "Al -0.05 -2.75 1.47 → -0.07 -2.81 1.48", "Al 2.32 1.41 -2.39 → 2.34 1.49 -2.46", "Al 2.30 -4.10 -2.89 → 2.31 -4.20 -2.87", "Al -0.07 -2.75 -2.39 → -0.09 -2.84 -2.48", "O -5.50 1.52 0.61 → -5.50 1.51 0.61", "O 1.35 2.73 0.60 → 1.38 2.74 0.66", "O 0.87 -4.13 -1.54 → 0.88 -4.11 -1.57", "O -0.81 4.03 0.59 → -0.79 4.03 0.62", "Al -4.83 0.01 3.66 → -4.84 -0.01 3.57", "O 3.07 0.13 2.85 → 3.02 0.13 2.79", "Al -2.45 4.16 3.66 → -2.44 4.18 3.59"]}, "run_times": ["r²SCAN single point, in the DFT code, 2 runs (81 atoms): 10 to 11 s each on 16 vCPUs (AMD EPYC).", "HSE06 single point, in the DFT code, 2 runs (81 atoms): 31 to 48 s each on 16 vCPUs (AMD EPYC).", "RPA+ single point on r²SCAN's orbitals, in the DFT code, 2 runs (81 atoms): 461 to 522 s each on 32 vCPUs (AMD EPYC).", "RPA+ single point on HSE06's orbitals, in the DFT code, 2 runs (81 atoms): 691 to 785 s each on 32 vCPUs (AMD EPYC)."]}